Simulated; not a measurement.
{"formula": "KCeCoSe3", "space_group": "Cmcm", "property": "band gap", "method": {"name": "HSE06, without phonons or spin–orbit coupling", "program": "dft", "known_error": "In our tests on 44 magnetic insulators of 3d metals, HSE06 missed the measured gap, mostly an edge of absorption, by 0.7 eV on average, and was usually too wide."}, "notes": ["Whether the gap is direct is judged in the zone of the magnetic cell, which is twice as large as the crystal's primitive cell and folds its bands.", "HSE06 can open a false gap in a magnetic chalcogenide, pnictide or intermetallic compound of V, Cr, Fe, Co or Ni that is really a metal, or make a real gap far too wide: in one of our tests three times the measured one.", "The remaining notes are on the crystal's structure and ground state.", "r²SCAN leaves the 4f electron of trivalent Ce at the Fermi level, which can make an insulator a metal. A partly filled 4f shell has several states in r²SCAN, and a calculation can end in one that is up to 0.1 eV per atom above the lowest.", "Without a U, r²SCAN+rVV10 can turn an insulating sulfide or selenide with moments into a metal, as r²SCAN did GaV₄S₈ in our tests, though most such metals had no gap in HSE06 either.", "r²SCAN+rVV10 can give a metal moments that are too large, or that the real one lacks, and can choose the wrong order.", "r²SCAN puts the magnetic metals Cr, Fe and Co too low in energy beside many of their compounds, so this crystal's energy above the hull may be too high."], "caution": "The crystal's structure or ground state is in some doubt; see the notes after the results.", "values": {"band_gap_eV": 1.36, "gap_type": "indirect", "least_direct_gap_eV": 1.52}, "structure": {"cell": {"a": 4.172, "b": 14.315, "c": 11.015}, "sites": [["K", "4c", 0, 0.257, 0.25], ["Ce", "4a", 0, 0, 0], ["Co", "4c", 0, 0.5333, 0.25], ["Se", "4c", 0, 0.9339, 0.25], ["Se", "8f", 0, 0.3691, 0.5724]], "relaxed_in": "r²SCAN+rVV10", "starting_structure": "a calculated one from the Alexandria database"}, "ground_state": {"method": "r²SCAN+rVV10", "program": "dft", "energy_above_hull_meV_per_atom": 36, "band_gap_eV": 0.0, "magnetic_order": "antiferromagnetic", "kind_of_order_is_decided_in_this_method": false}, "notes_on_the_results": {"notes": ["The structure was relaxed as a metal's, since r²SCAN+rVV10 leaves it no gap.", "The remaining notes are on the crystal's structure and ground state.", "The magnetic order is undecided, since the lowest states are too close to rank with confidence."]}, "run_times": {"this_property": ["HSE06 single point with band energies (24 atoms, 24 k-points, bands at 6 k-points, spin-polarised): 2.3 h on 32 vCPUs (Intel Xeon)."]}}